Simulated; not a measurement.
{"formula": "BaMg2Ga", "space_group": "Cmcm", "property": "plasma frequency and Fermi velocity", "method": {"name": "r²SCAN", "program": "The DFT code and BoltzTraP2 26.3.1", "known_error": "In our tests on 28 metals, its plasma frequencies missed the measured ones by 13% in the median and were mostly too high, most of all in the magnets Fe and FeSn, at 1.7 and 2.6 times the measured."}, "notes": ["BoltzTraP2 interpolated the bands from 392 irreducible k-points. The sums over the Fermi surface are at 300 K, without spin–orbit coupling. The plasma frequency is Drude's, unscreened. All electrons are taken to have one mean free path λ, which isn't calculated. Correlations that make electrons heavier are left out."], "values": {"plasma_frequency_eV": 3.16, "rms_fermi_velocity_1e5_m_per_s": 4.45, "resistivity_times_mean_free_path_1e-16_ohm_m2": 23.3, "lowest_plasma_frequency_eV": 2.83, "highest_plasma_frequency_eV": 3.64, "resistivity_times_mean_free_path_along_best_axis_1e-16_ohm_m2": 18.8, "resistivity_times_mean_free_path_along_worst_axis_1e-16_ohm_m2": 29.5}, "structure": {"cell": {"a": 4.625, "b": 12.637, "c": 8.034}, "sites": [["Ba", "4c", 0, 0.0519, 0.25], ["Mg", "8f", 0, 0.3291, 0.0617], ["Ga", "4c", 0, 0.7743, 0.25]], "relaxed_in": "r²SCAN", "starting_structure": "a calculated one from the Alexandria database"}, "ground_state": {"method": "r²SCAN", "program": "dft", "energy_above_hull_meV_per_atom": 20, "magnetic_order": "none"}, "notes_on_the_results": {"notes": ["The plasma frequency is 3.64 eV along a, 2.95 along b and 2.83 along c, with a root mean square of 3.16. On their own k-mesh, these sums have 0.57 states per eV and atom at the Fermi level.", "The resistivity times λ is 18.8 × 10⁻¹⁶ Ω m² along a, 24.1 along b and 29.5 along c, with a harmonic mean of 23.3."]}, "run_times": {"this_property": ["r²SCAN single point with band energies (8 atoms, 240 k-points, bands at 70 k-points): 20 s on 4 vCPUs (AMD EPYC).", "r²SCAN single point with band energies, 4 runs (8 atoms, 240 k-points): from 7 s (bands at 168 k-points) to 13 s (bands at 392 k-points) on 16 vCPUs (AMD EPYC), summing to 44 s.", "BoltzTraP2, band interpolation and Boltzmann transport, 3 runs (8 atoms): from 3 s (5 bands, 70 irreducible k-points) to 4 s (5 bands, 392 irreducible k-points) on 4 vCPUs (AMD EPYC), summing to 10 s.", "Together these used 14 vCPU-minutes."]}}